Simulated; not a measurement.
{"formula": "CaCoO3", "space_group": "P2_1/m", "property": "altermagnetism and spin splitting", "method": {"name": "r²SCAN+U (U = 2.3 eV on Co)", "program": "dft", "known_error": "Its classing of a given order agreed with a second analysis for all 137 antiferromagnets in our tests, so it is as sure as the calculated order and structure."}, "notes": ["In the calculated order, spins are opposed in all of the Co–Co pairs at 2.92 Å and in none at 3.52 Å. The real crystal's pattern can be another.", "The remaining notes are on the crystal's structure and ground state.", "In our tests on oxides, the gap in r²SCAN with a U missed measured ones by 0.5 eV on average, and was about as often too wide as too narrow.", "r²SCAN+U can choose the wrong magnetic order, or give one to a crystal that really has none.", "With a U, an order of the d orbitals can distort a crystal far more than it really does."], "values": {"is_altermagnet": false, "largest_spin_moment_within_a_sphere_μB": 0.91, "best_other_order_less_best_altermagnet_meV_per_magnetic_atom": -1.9}, "structure": {"cell": {"a": 2.922, "b": 7.032, "c": 5.034, "beta": 105.77}, "sites": [["Ca", "2e", 0.2517, 0.25, 0.5039], ["Co", "2a", 0, 0, 0], ["O", "2e", 0.9248, 0.25, 0.8723], ["O", "4f", 0.3719, 0.5465, 0.7535]], "relaxed_in": "r²SCAN+U (U = 2.3 eV on Co)", "starting_structure": "a calculated one from the Alexandria database"}, "ground_state": {"method": "r²SCAN+U", "program": "dft", "energy_above_hull_meV_per_atom": 100, "magnetic_order": "antiferromagnetic"}, "notes_on_the_results": {"notes": ["It isn't an altermagnet, since a translation takes one spin's atoms to the other's, which makes the two spins' bands the same at every k-point. Of the orders that were searched, the best altermagnet lies 1.9 meV per Co higher.", "The remaining notes are on the crystal's structure and ground state.", "The crystal's relaxation began in space group Cmcm with 10 atoms in the primitive cell, and didn't keep that symmetry."]}}